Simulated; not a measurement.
{"property": "energy of a planar fault in a random alloy", "host": "Al", "host_structure": "fcc", "alloy": "Al(1−x)Zn(x) at x = 0.333", "fault": "intrinsic stacking fault on (1 1 1)", "series": ["The intrinsic stacking fault on (1 1 1) in fcc Al(1−x)Zn(x)"], "definition": "The energy is the excess over the same cell before it slips, for each unit of area. It's the mean over six planes, each slipped in turn, with no atoms changing places, and so with no segregation. The alloy is taken as random, in the host's structure, and needn't be stable so.", "method": "r²SCAN, with plane waves and PAW, in a leaning periodic cell of 72 atoms with no vacuum, and one fault in its 14 Å. The cell is a special quasirandom one of our own making, with as many guests in each plane, annealed so that their pairs, and the changes in those on slipping, are near a random alloy's. Its volume and atoms were relaxed. After each slip the atoms and the cell's height relaxed again. The plane waves faded out smoothly about a cutoff of 360 eV, with Gaussian smearing of 0.2 eV, and energies are taken to zero width. It was relaxed on 4×4×3 k-points, and its energy is on 9×9×6. The DFT code's search for lower electronic states ran on each final structure, on the coarser mesh, and included magnetic ones. PBEsol and RPBE repeated every slip as single points on r²SCAN's structures, at 300 and 300 eV. The structures were scaled by 1.005 for PBEsol and 1.018 for RPBE, which brings the pure host to that functional's own volume. There is no spin–orbit coupling, and no vibration or temperature. r²SCAN took 3 such cells, from different seeds, and the energy is their mean. The other methods took the first alone, and add r²SCAN's change from that to the mean. The details below are the first's.", "known_errors": "The changes from the pure host missed their check against six measured alloys, of Cu, Ag, Ni and Ge. All fell, as measured, but five fell too far, and the median error was 91% (19 mJ/m²). In Cu that can take the energy below zero, where the measured ones stay positive. The one semiconductor was GeSi, whose measured change is within its own error. Real alloys needn't be random. Denser k-meshes moved three metallic alloys' energies by about 2 mJ/m² or less, which is up to a third of a small one. Six pure metals in this short cell were within 3 mJ/m² of their own records, which is 16% for Ag. Dilute cells from different seeds can be alike, and then understate the error. ", "fault_energy_mJ_per_m2": {"r2SCAN": 185, "PBEsol": 170, "RPBE": 148}, "agreement": "The methods agree on the sign. They span 37, or 22% of their mean size.", "by_cell_r2SCAN_mJ_per_m2": [185, 187, 183], "by_slip_mJ_per_m2": {"r2SCAN": [174, 171, 190, 190, 189, 194], "PBEsol": [162, 160, 174, 174, 172, 177], "RPBE": [140, 138, 151, 152, 153, 155]}, "standard_deviation_of_single_slips_r2SCAN_mJ_per_m2": 9.4, "at_the_fault_r2SCAN": {"on_the_coarser_mesh_mJ_per_m2": 202, "expansion_along_the_normal_ang": 0.06, "bonds_across_a_plane": {"Al–Al": {"count": 16.0, "mean_ang": 2.83}, "Al–Zn": {"count": 16.0, "mean_ang": 2.829}, "Zn–Zn": {"count": 4.0, "mean_ang": 2.833}}}, "before_the_slip_r2SCAN": {"a_ang": 3.965, "a_over_the_host's": 0.9924, "bonds_in_the_cell": {"Al–Al": {"count": 192.0, "mean_ang": 2.813}, "Al–Zn": {"count": 192.0, "mean_ang": 2.798}, "Zn–Zn": {"count": 48.0, "mean_ang": 2.787}}, "cell_ang": [[8.41, -4.856, 0.0], [0.0, 9.711, 0.0], [0.0, 0.0, 13.734]], "atoms_ang": ["Zn 1.389 0.819 1.135", "Al 2.764 3.227 1.135", "Al 4.186 0.799 1.124", "Al 5.592 3.245 1.148", "Al 6.999 0.763 1.153", "Al -0.002 8.091 1.143", "Al 1.399 5.654 1.167", "Al 2.804 -1.608 1.125", "Al 4.227 5.693 1.142", "Zn 5.631 -1.624 1.146", "Zn 7.036 -4.031 1.151", "Zn 0.000 3.217 1.161", "Al 2.770 1.622 3.421", "Al 4.151 4.066 3.443", "Al 5.591 1.630 3.442", "Al 7.014 4.061 3.433", "Al -0.010 6.445 3.453", "Al 1.408 -0.809 3.428", "Zn 2.795 6.474 3.436", "Al 4.231 -0.818 3.411", "Al 5.647 -3.217 3.420", "Zn 7.033 -0.822 3.437", "Zn 0.004 1.632 3.426", "Zn 1.367 4.042 3.438", "Al 0.001 0.023 5.727", "Al 1.395 2.463 5.722", "Al 2.801 0.024 5.730", "Zn 4.197 2.432 5.721", "Al 5.620 0.004 5.713", "Zn 7.016 2.417 5.724", "Zn 0.005 4.845 5.719", "Al 1.392 7.266 5.724", "Zn 2.787 4.855 5.719", "Al 4.198 -2.436 5.712", "Al 5.602 4.848 5.720", "Al 7.014 -2.409 5.736", "Zn 1.381 0.832 8.025", "Al 2.800 3.216 8.003", "Al 4.199 0.793 8.026", "Al 5.618 3.234 7.993", "Al 7.029 0.779 8.000", "Al 0.004 8.105 8.013", "Al 1.403 5.636 8.006", "Al 2.810 -1.613 8.019", "Al 4.213 5.671 8.010", "Zn 5.617 -1.622 8.014", "Zn 7.020 -4.022 8.013", "Zn -0.009 3.218 8.016", "Zn 2.784 1.612 10.301", "Al 4.194 4.035 10.291", "Al 5.615 1.609 10.295", "Al 7.027 4.068 10.293", "Zn 0.018 6.478 10.295", "Al 1.416 -0.778 10.293", "Zn 2.795 6.471 10.296", "Al 4.207 -0.813 10.335", "Al 5.613 -3.230 10.304", "Al 7.015 -0.820 10.297", "Zn 0.002 1.628 10.307", "Al 1.391 4.021 10.300", "Al 0.025 0.033 12.601", "Zn 1.391 2.424 12.590", "Zn 2.796 0.009 12.589", "Al 4.176 2.400 12.570", "Zn 5.595 -0.022 12.597", "Al 7.015 2.412 12.583", "Al 0.009 4.837 12.597", "Al 1.426 7.292 12.566", "Al 2.813 4.863 12.588", "Zn 4.212 -2.413 12.593", "Al 5.619 4.855 12.592", "Al 7.008 -2.413 12.618"]}, "run_times": ["r²SCAN relaxation of the perfect crystal, in the DFT code (1 atoms): 9 s on 8 vCPUs (AMD EPYC).", "r²SCAN relaxation and single point of the perfect alloy, in the DFT code, 3 runs (72 atoms): 511 to 741 s each on 16 vCPUs (AMD EPYC).", "r²SCAN relaxation and single point of the alloy, slipped on one plane, in the DFT code, 18 runs (72 atoms): 298 to 651 s each on 16 vCPUs (AMD EPYC).", "PBEsol search for the perfect crystal's volume, in the DFT code (1 atoms): 4 s on 8 vCPUs (AMD EPYC).", "PBEsol single points on r²SCAN's structures, in the DFT code, 7 runs (72 atoms): 155 to 176 s each on 16 vCPUs (AMD EPYC).", "RPBE search for the perfect crystal's volume, in the DFT code (1 atoms): 5 s on 8 vCPUs (AMD EPYC).", "RPBE single points on r²SCAN's structures, in the DFT code, 7 runs (72 atoms): 176 to 218 s each on 16 vCPUs (AMD EPYC)."]}